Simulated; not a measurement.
{"formula": "Co2As2O7", "space_group": "C2/m", "property": "surface energy and band edges", "of": {"face": "(0 0 1)", "termination": "half a plane of Co, with 2 O at 1.00 Å beneath it as cut"}, "method": {"name": "r²SCAN+U (U = 2.3 eV on Co) on a slab", "program": "dft"}, "notes": ["The cut leaves half of one plane on each side, and a face that ends in a whole plane can have very different values.", "The cut breaks 21.4 Co–O (2.07 to 2.21 Å) bonds per nm², for the two new faces together.", "In the slab, the orbitals that have a U started from the crystal's own filling. The free atoms were slightly shaken. The outer ions' other fillings weren't searched, and one may lie lower.", "The slab is bare and stoichiometric. A learned potential (PET-OMat) chose its cut and starting positions, from which r²SCAN+U relaxed it, with its middle held.", "The remaining notes are on the crystal's structure and ground state.", "A real form can lie above another if it is made at high pressure or temperature. DFT can also misrank two forms, as r²SCAN puts rutile above anatase, and hcp Co above bcc.", "In our tests on oxides, the gap in r²SCAN with a U missed measured ones by 0.5 eV on average, and was about as often too wide as too narrow.", "r²SCAN+U can choose the wrong magnetic order, or give one to a crystal that really has none."], "caution": "Some of these results are doubtful; see the notes after them.", "values": {"surface_energy_J_per_m2": null, "ionisation_energy_eV": null, "electron_affinity_eV": null}, "structure": {"cell": {"a": 6.603, "b": 8.509, "c": 4.791, "beta": 102.37}, "sites": [["Co", "4g", 0, 0.3079, 0], ["As", "4i", 0.235, 0, 0.4045], ["O", "2c", 0, 0, 0.5], ["O", "4i", 0.399, 0, 0.726], ["O", "8j", 0.2371, 0.1649, 0.2132]], "relaxed_in": "r²SCAN+U (U = 2.3 eV on Co)", "starting_structure": "a calculated one from the Materials Project", "slab": {"atoms": 88, "thickness_A": 18.7, "surface_cell": {"a": 6.6, "b": 8.51, "gamma": 90.0}}}, "ground_state": {"method": "r²SCAN+U", "program": "dft", "energy_above_hull_meV_per_atom": 22, "magnetic_order": "antiferromagnetic"}, "notes_on_the_results": {"notes": ["The slab, or the cell that it's set against, may not have kept the crystal's state of spins and orbitals. So its figures are unreliable, and none is given as a value.", "The remaining notes are on the crystal's structure and ground state.", "Another structure of this formula, a measured one (COD 2104872) in space group P-1, lies 8 meV per atom below the crystal."], "on_the_method": {"known_error": "None applies, since it gives no value."}}, "run_times": {"this_property": ["The learned potential PET-OMat, first guess at the structure, which DFT may not use (22 atoms): 12 s on 4 vCPUs (AMD EPYC).", "The learned potential PET-OMat, screening and relaxations of candidate slabs, 4 runs: from 2.6 min (at most 96 atoms, 1 face) to 12 min (at most 96 atoms, 10 faces) on 16 vCPUs (AMD EPYC), summing to 28 min.", "r²SCAN+U relaxation in a fixed cell, 6 runs (spin-polarised): from 96 s (22 atoms, 60 k-points, 9 steps) to 15 min (88 atoms, 6 k-points, cell with vacuum, 8 steps) on 16 vCPUs (AMD EPYC), summing to 36 min.", "r²SCAN+U single point, 6 runs (spin-polarised): from 16 s (22 atoms, 72 k-points) to 2.4 min (88 atoms, 12 k-points, cell with vacuum) on 16 vCPUs (AMD EPYC), summing to 6.0 min.", "r²SCAN+U single point with band energies (22 atoms, 30 k-points, bands at 1 k-point, spin-polarised): 16 s on 4 vCPUs (AMD EPYC).", "HSE06 single point with band energies (22 atoms, 30 k-points, bands at 1 k-point, spin-polarised): 52 s on 16 vCPUs (AMD EPYC).", "Together these used 19 vCPU-hours.", "These runs were for 3 cuts of its faces together."]}}